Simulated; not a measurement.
{"formula": "Mn2O(PO4)", "space_group": "C2/c", "property": "effective masses", "method": {"name": "r²SCAN+U without spin–orbit coupling or phonons, as the bare bands' conductivity masses, averaged over each edge's carriers at 300 K", "program": "The DFT code and BoltzTraP2 26.3.1"}, "notes": ["A carrier's mass is the harmonic mean over directions.", "The distance to the next band is the least at one k-point, among the states within 0.1 eV of the edge.", "The moments are held in their order, which a real crystal may have lost at 300 K. Another order, even of nearly the same energy, can halve or double a heavy mass.", "These masses can depend strongly on the U, and with the same U two codes differed by a quarter in one of our tests. Real carriers in such a crystal may hop as small polarons, which are left out.", "The remaining notes are on the crystal's structure and ground state.", "In our tests on oxides of divalent Mn or Ni, the gap in r²SCAN with a U was mostly too narrow, by up to 1.8 eV.", "r²SCAN+U can choose the wrong magnetic order, or give one to a crystal that really has none."], "caution": "Some of these results are doubtful; see the notes after them.", "structure": {"cell": {"a": 8.055, "b": 7.564, "c": 7.064, "beta": 120.86}, "sites": [["Mn", "4a", 0, 0, 0], ["Mn", "4c", 0.25, 0.25, 0], ["P", "4e", 0, 0.369, 0.25], ["O", "4e", 0, 0.9008, 0.25], ["O", "8f", 0.0375, 0.2461, 0.0995], ["O", "8f", 0.1798, 0.4838, 0.3771]], "relaxed_in": "r²SCAN+U (U = 1.7 eV on Mn)", "starting_structure": "a calculated one from the Materials Project"}, "values": {"electron_mass_mₑ": 5.8, "electron_masses_by_direction_mₑ": {"at 3° from c": 2.5, "at 3° from the normal to the bc plane": 18, "along b": 19}, "electron_density_of_states_mass_mₑ": 6.3, "effective_density_of_conduction_states_at_300_K_per_cm3": 4e+20, "distance_to_the_next_conduction_band_of_its_spin_eV": 0.52, "hole_mass_mₑ": 3.6, "hole_masses_by_direction_mₑ": {"at 4° from the normal to the ab plane": 2.7, "at 4° from a": 3.3, "along b": 6.7}, "hole_density_of_states_mass_mₑ": 3.2, "effective_density_of_valence_states_at_300_K_per_cm3": 1.4e+20, "distance_to_the_next_valence_band_of_its_spin_eV": 0.25}, "ground_state": {"method": "r²SCAN+U", "program": "dft", "energy_above_hull_meV_per_atom": 21, "magnetic_order": "antiferromagnetic"}, "notes_on_the_results": {"notes": ["The gap of these bands, 0.78 eV, is well under HSE06's, 1.99, but HSE06 can overstate the gaps of such compounds, so either may be the nearer.", "The magnetic cell is twice as large as the crystal's primitive cell. That folds the bands, so the next band can be the same one, brought from another wavevector.", "The remaining notes are on the crystal's structure and ground state.", "Another structure of this formula, one from the Materials Project in space group P-1, lies 20 meV per atom below the crystal.", "In rougher runs, whose k-points may differ, another magnetic order lies only 1.6 meV per Mn below the one that is given, and has a gap in r²SCAN+U that is about 0.3 eV wider.", "In its magnetic order, a distortion shifts atoms by up to 0.01 Å, which is averaged out in the structure that is given."], "on_the_method": {"known_error": "We have no test on magnets or on bands as narrow as its electrons' and holes', whose masses depend strongly on the functional and the U, and whose real carriers often hop as small polarons."}}, "run_times": {"this_property": ["r²SCAN+U single point with band energies, 5 runs (32 atoms, 100 k-points, spin-polarised): from 41 s (bands at 47 k-points) to 5.2 min (bands at 320 k-points) on 16 vCPUs, summing to 16 min.", "BoltzTraP2, band interpolation and Boltzmann transport (32 atoms, 8 bands, 494 irreducible k-points): 5 s on 4 vCPUs (Intel Xeon).", "Together these used 4.3 vCPU-hours."]}}